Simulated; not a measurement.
{"formula": "MgZr3PdPt2Al2", "space_group": "Amm2", "property": "relaxed structure and formation energy", "method": {"name": "r²SCAN", "program": "dft", "known_error": "On alloys and other crystals with few anions or none in our tests, it missed measured formation enthalpies by 0.05 eV per atom and volumes by 1.5% on average. Its competing phases and elements may have used any of our builds. Put on one zero, their energies agreed within 0.13 meV per atom in nine of ten, but about one magnetic run in fifty ended in another state."}, "notes": ["A learned potential took the relaxation's first steps, and DFT finished it. No distortion of lower symmetry was looked for, except any that an order of spins or orbitals brings, so the crystal may be unstable against one.", "The values with spin–orbit coupling rest on a further run, with no atom moved. All the others leave it out.", "The hull is built from a list of measured and predicted phases of these elements, in the same method. Most of those were relaxed by a learned potential and then loosely by DFT, which in a few left the potential's cell as it was.", "In our tests the cohesive energies of 22 transition metals missed by 0.4 eV per atom on average, and a compound carries its elements' errors in proportion.", "The states at the Fermi level are averaged over about 0.1 eV.", "A label such as Zr1 counts that element's sites, in the structure's order.", "Our list of phases has no other structure of this formula, so none was compared."], "values": {"formation_energy_eV_per_atom": -0.926, "energy_above_hull_meV_per_atom": 9, "cohesive_energy_eV_per_atom": 5.53, "band_gap_eV": 0.0, "states_at_fermi_level_per_eV_per_atom": 0.53, "unenhanced_sommerfeld_coefficient_mJ_per_K2_per_mol_of_atoms": 1.24, "density_g_per_cm3": 8.64, "volume_Å3_per_atom": 18.11, "magnetic_order": "none", "formation_energy_with_spin_orbit_eV_per_atom": -0.929, "band_gap_with_spin_orbit_eV": 0.0, "states_at_fermi_level_with_spin_orbit_per_eV_per_atom": 0.53, "dimensions_of_bonding": 3, "is_polar": true, "nearest_neighbours_Å": {"Pd–Al": 2.54, "Mg–Pd": 2.63, "Pt–Al": 2.71, "Zr–Pt": 2.8, "Zr–Pd": 2.84}, "neighbours": {"Mg": "2 Pd at 2.63 Å, 2 Pt at 2.80 Å, 6 Zr (2 at 3.06 and 4 at 3.16 Å) and 2 Al at 3.17 Å", "Zr1": "1 Pd at 2.84 Å, 4 Pt at 2.85 Å, 2 Mg at 3.06 Å, 4 Al at 3.15 Å and 2 Zr at 3.59 Å", "Zr2": "4 Pt (2 at 2.80 and 2 at 2.84 Å), 4 Al (2 at 3.00 and 2 at 3.15 Å), 1 Pd at 3.03 Å, 2 Mg at 3.16 Å and 2 Zr at 3.59 Å", "Pd": "4 Al at 2.54 Å, 2 Mg at 2.63 Å and 3 Zr (1 at 2.84 and 2 at 3.03 Å)", "Pt": "2 Al at 2.71 and 2.72 Å, 1 Mg at 2.80 Å and 6 Zr (2 at 2.80, 2 at 2.84 and 2 at 2.85 Å)", "Al": "2 Pd at 2.54 Å, 2 Pt at 2.71 and 2.72 Å, 6 Zr (2 at 3.00 and 4 at 3.15 Å) and 1 Mg at 3.17 Å"}, "shortest_distances_of_other_pairs_Å": {"Al–Al": 3.22, "Mg–Mg": 3.59, "Pd–Pd": 3.59, "Pt–Pt": 3.59}, "lowest_mixture_of_other_formulas": [{"formula": "Zr3PdPt2Al3", "space_group": "P-62m", "share_of_atoms": 0.63, "formation_energy_eV_per_atom": -1.028, "structure_is_from": "OQMD"}, {"formula": "MgZrPt", "space_group": "Pnma", "share_of_atoms": 0.247, "formation_energy_eV_per_atom": -0.863, "structure_is_by_analogy": true}, {"formula": "MgZr2Pd2", "space_group": "P4_2/mnm", "share_of_atoms": 0.062, "formation_energy_eV_per_atom": -0.592, "structure_is_by_analogy": true}, {"formula": "MgPd", "space_group": "Pm-3m", "share_of_atoms": 0.033, "formation_energy_eV_per_atom": -0.717, "structure_is_from": "the Materials Project"}, {"formula": "Zr4Al3", "space_group": "P6/mmm", "share_of_atoms": 0.029, "formation_energy_eV_per_atom": -0.512, "structure_is_from": "the Materials Project"}], "energy_above_that_mixture_meV_per_atom": 9}, "structure": {"cell": {"a": 3.593, "b": 12.532, "c": 7.24}, "sites": [["Mg", "2a", 0, 0, 0], ["Zr", "2b", 0.5, 0, 0.3425], ["Zr", "4e", 0.5, 0.2057, 0.9554], ["Pd", "2b", 0.5, 0, 0.7342], ["Pt", "4d", 0, 0.1687, 0.2532], ["Al", "4d", 0, 0.1287, 0.6229]], "relaxed_in": "r²SCAN", "before_relaxation": {"source": "a calculated one from the Open Quantum Materials Database", "space_group": "Amm2", "cell": {"a": 3.588, "b": 12.616, "c": 7.294}, "sites": [["Mg", "2a", 0, 0, 0], ["Zr", "2b", 0.5, 0, 0.3419], ["Zr", "4e", 0.5, 0.2046, 0.9499], ["Pd", "2b", 0.5, 0, 0.7325], ["Pt", "4d", 0, 0.1685, 0.2489], ["Al", "4d", 0, 0.1298, 0.6185]]}}, "notes_on_the_results": {"notes": ["The formation energy is relative to hcp Mg, ω-Zr (lower in r²SCAN than its usual form), fcc Pd (ferromagnetic in r²SCAN, unlike the real metal; the moments lower that metal by about 10 meV per Pd atom), fcc Pt and fcc Al.", "No lower state came from starting with parallel or opposed spins."]}, "run_times": {"relaxation_and_ground_state": ["The learned potential PET-MAD, first guess at the structure, which DFT may not use (9 atoms): 12 s on 4 vCPUs (AMD EPYC).", "r²SCAN single point, 9 runs (9 atoms): from 15 s (224 k-points, light settings) to 27 s (540 k-points) on 4 vCPUs (AMD EPYC), summing to 3.2 min.", "r²SCAN single point, 4 runs (spin-polarised, light settings): from 11 s (9 atoms, 224 k-points) to 21 s (18 atoms, 5×5×5 k-mesh) on 16 vCPUs (AMD EPYC), summing to 73 s.", "r²SCAN relaxation (9 atoms, 210 k-points, 6 steps): 15 s on 16 vCPUs (AMD EPYC).", "r²SCAN single point with band energies (9 atoms, 256 k-points, bands at 246 k-points): 11 s on 16 vCPUs (AMD EPYC).", "r²SCAN single point with density of states (9 atoms, 128 k-points, 1,024-point k-mesh for the density of states): 15 s on 16 vCPUs (AMD EPYC).", "r²SCAN+SOC single point with density of states (9 atoms, 128 k-points, 1,024-point k-mesh for the density of states): 36 s on 16 vCPUs (AMD EPYC).", "Together these used 54 vCPU-minutes."]}}